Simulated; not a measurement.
{"formula": "GaTaO4", "space_group": "P2/c", "property": "point defect", "of": {"defect": "Yb on Ta's site"}, "method": {"name": "r²SCAN supercell at one k-point, searched from several starting structures in PBEsol, corrected for its size, and set against HSE06's band edges", "program": "VASP 6.6.1, with our DFT code for the band edges and the permittivity, and pydefect 0.10.1 for the correction", "known_error": "Levels of a 4f shell weren't checked against measurement, but in r²SCAN Eu's lay 1.1 and 2.9 eV nearer the valence band, in two crystals, than an empirical model of spectra puts them; formation energies were 0.5 eV off for Schottky and Frenkel pairs, nearly all in halides, and a like calculation of neutral oxygen vacancies was 0.8 eV off."}, "notes": ["Charges from +3 to −3 were calculated, in a supercell of 96 atoms whose images lie 10.7 Å apart. There, at one mean-value k-point, away from Γ, VASP relaxed 63 defect structures with PBEsol, and then, with r²SCAN, the best at each charge that the defect held. A relaxation stops, often at its first step in the second functional, once it is predicted to gain under 4 meV more in the first or 8 meV in the second, and that gain is counted. One that runs out of steps may have up to 50 meV left. The size correction (after Kumagai and Oba) uses a static permittivity of 19 to 26 by axis.", "Each charge's spin was chosen at a k-point that splits degenerate levels, and in PBEsol unless another came close there, so a higher one may be the true one. Only the nearest neighbours are listed, so longer bonds may be left out.", "The remaining notes are on the crystal's structure and ground state.", "In a wide-gap oxide of Ti, V, Nb, Ta, Mo or W, the gap in r²SCAN is typically 0 to 15% below the measured edge of absorption, by our tests."], "caution": "Some of these results are doubtful; see the notes after them.", "structure": {"cell": {"a": 4.595, "b": 5.574, "c": 4.966, "beta": 90.53}, "sites": [["Ga", "2e", 0, 0.1617, 0.25], ["Ta", "2f", 0.5, 0.6797, 0.25], ["O", "4g", 0.229, 0.1139, 0.9206], ["O", "4g", 0.2718, 0.386, 0.4194]], "relaxed_in": "r²SCAN", "starting_structure": "a calculated one from the Materials Cloud three-dimensional crystals database, as copied in the data set Massive Atomic Diversity"}, "values": {"stable_charges": null, "transition_levels": null, "formation_energy_with_fermi_level_at_valence_band_top_eV": null, "formation_energy_with_fermi_level_in_mid_gap_eV": null}, "ground_state": {"method": "r²SCAN", "program": "our DFT code", "energy_above_hull_meV_per_atom": 0, "magnetic_order": "none"}, "notes_on_the_results": {"notes": ["The band edges are HSE06's, by our DFT code, 5.1 eV apart. Aligned by the mean electrostatic potential, HSE06's valence-band top lies 0.75 eV below r²SCAN's, and its conduction-band bottom 0.32 eV above r²SCAN's, whose gap is 4.07 eV with the supercell's settings. These values leave out spin–orbit coupling, which hardly changes the ground state's gap. Unless it is said below, a deep level stays put while those edges move, so its depth changes by that edge's shift.", "The defect's levels aren't settled, since at a charge of +2, +1 and −1 a run didn't finish or didn't settle.", "The study goes on without counting those runs of the defect, so none of the numbers below is settled. That leaves no calculated state at a charge of +1, though one there may be stable. It may lie far lower, so any formation energy below may be far too high, and any charge beyond those that were calculated is a guess. As the Fermi level rises through the gap, the defect's charge goes from +2 to 0, then −1, then −2, then −3. (+2/0) isn't settled: at a charge of +1, a state that holds its electron may be missing. The charge of 0 may not be stable at all, since the state at a charge of +1 may lie lower. (0/−1) lies 0.99 eV above the valence-band top and 4.16 eV below the conduction-band bottom. (−1/−2) lies 1.59 eV above the valence-band top and 3.55 eV below the conduction-band bottom. (−2/−3) lies 4.89 eV above the valence-band top and 0.25 eV below the conduction-band bottom. But one of the defect's orbitals is on the border between those that move with their band edge and those that don't, which leaves its acceptor level unsettled.", "At a charge of −3, it has 6 O at 2.17 to 2.35 Å, where Ta had 6 O at 1.90 to 2.12 Å. At a charge of −2, with one unpaired electron and 94% of the atoms' spin on one Yb, it has 6 O at 2.13 to 2.30 Å, where Ta had 6 O at 1.90 to 2.12 Å. At a charge of −1, with two unpaired electrons and 56% of the atoms' spin on one Yb, it has 6 O at 2.06 to 2.24 Å, where Ta had 6 O at 1.90 to 2.12 Å. At a charge of 0, with three unpaired electrons and 36% of the atoms' spin on one Yb, it has 6 O at 2.08 to 2.21 Å, where Ta had 6 O at 1.90 to 2.12 Å. At a charge of +2, with three unpaired electrons and 49% of the atoms' spin on one Yb and one O, it has 6 O at 2.06 to 2.43 Å, where Ta had 6 O at 1.90 to 2.12 Å, and lies 0.3 Å off the site, and one O atom has moved 1.4 Å off its site, and two O have formed a bond of 1.43 Å.", "Formation energy, not settled: 2.06 eV with the Fermi level in mid-gap (3.12 eV at the valence-band top and −3.33 eV at the conduction-band bottom), under the conditions of growth that favour the defect most, with chemical potentials, counted from the elements at 0 K, of −7.62 eV for Yb and −8.16 eV for Ta, in equilibrium with O₂ gas at 1000 K and 1 bar, solid Ga₂O₃ from the Materials Project and solid YbTaO₄ from the Materials Project. Where the energy is below zero, the defect would form until it had moved the Fermi level.", "At a charge of −1 the defect can capture an electron from the conduction-band bottom, which frees 3.55 eV. Its luminescence isn't settled, since its levels aren't, so these numbers are only for information. The atoms then move, by 3.3 amu^½ Å in mass-weighted distance, and give 0.59 eV to phonons, so the emission peaks at 2.96 eV. Of that relaxation, 0.39 eV is the correction for the cell's size, mostly for the ions' polarisation beyond it. The motion and its forces are only those within the cell. By the forces that set off that motion, the phonons' mean energy is 87 meV, and so the Huang–Rhys factor is 6.9. That makes the band 0.53 eV wide at half its height in the cold, and 0.55 eV at 300 K. The two states' parabolas cross 3.7 eV up, which is the classical barrier to capture without light. Any error in HSE06's gap passes into these energies.", "At a charge of +3, +2, −1 and −3 at least one starting structure didn't settle, or rearranged the whole cell, and is left out. Where Yb has a partly filled d or f shell, its levels are less sure, since r²SCAN misplaces such a shell. Spin–orbit coupling is left out, though it is strong in the f shell of Yb. That near the conduction-band bottom, and at so high a charge, (−2/−3) may not lie in the gap at all, given the error of the correction for the cell's size.", "These further numbers aren't settled. By r²SCAN's own states, at +3, +2, 0, −1, −2 and −3, (+2/0) lies 0.75 eV above the valence-band top."]}, "run_times": {"this_property": ["Our DFT code, r²SCAN single point (12 atoms, 72 k-points): 7 s on 4 vCPUs (Intel Xeon 6975P-C).", "Our DFT code, HSE06 single point with band energies (12 atoms, 48 k-points, bands at 11 k-points): 92 s on 16 vCPUs (AMD EPYC).", "Our DFT code, r²SCAN single point with band energies (12 atoms, 160 k-points, bands at 4 k-points): 10 s on 4 vCPUs (AMD EPYC).", "Our DFT code, r²SCAN DFPT Γ-point phonons, permittivity and Born charges with their ground state (12 atoms, 72 k-points, further k-points of its own for the field's response): 22 s on 16 vCPUs (AMD EPYC).", "pydefect, finite-size charge corrections, 53 runs: 2 to 4 s each on 4 vCPUs, summing to 2.0 min.", "Its runs, timed or not, include those on the perfect crystal, and any on an element, but not those behind its hull of competing phases."]}}